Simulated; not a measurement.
{"property": "binding of a point defect to a dislocation", "host": "Si", "host_structure": "diamond-cubic", "dislocation": "30° Shockley partial", "burgers_vector": "1/6⟨112⟩, 2.22 Å long", "line": "⟨110⟩", "glide_plane": "{111}", "form": "glide set, with its core atoms paired along the line", "defect": "Al in place of Si", "series": ["Substitutes for Si, and its vacancy, at the 30° Shockley partial in Si, by defect", "Al in place of Si at the dislocations of Si, by dislocation", "Substitutional Al at the 30° Shockley partial in diamond-cubic elements, by host"], "definition": "The defect's energy in the perfect crystal less that at its best place found at the core, each over the same cell without it, so that a positive value means attraction. The defect is defined by the atoms added and removed, and may take any shape. The main value has the Fermi level at the middle of each method's own gap, and on each side the charge that HSE06 makes stable there, among those found. The cores' own bands keep their filling.", "cell": "A periodic cell of 576 atoms, 15.4 Å long along the line, has two straight dislocations of opposite sign, joined by a ribbon of intrinsic stacking fault. Each lies 18 Å from the nearest other, and the cell was strained to cancel its mean stress, except along the line. One dislocation takes the defect.", "method": "Plane-wave PAW DFT in our DFT code, at 0 K, with no vibrations or spin–orbit coupling. Every run has a cutoff of 330 eV (the middle of its fade, and below the program's default for many elements) and Gaussian smearing of 0.01 eV. r²SCAN relaxed the structures, at its own lattice. The values in HSE06 and a dielectric-dependent r²SCAN hybrid (8.5% exact exchange, which is 1/ε∞ in r²SCAN) are single points on those. Each supercell's energy follows our DFT code's search for lower electronic states, magnetic ones included. The reference is a perfect supercell of 576 atoms with the same length along the line. Forces are under 0.02 eV/Å, at the k-point (¼, ¼, ¼). Charged cells have Kumagai and Oba's correction, with r²SCAN's static permittivity (a mean of 11.7), and the two cells are aligned by the potential at the atoms farthest from the cores. A charge counts only where our own test finds its carriers bound to the defect, and not spread through the cell or along a core. A carrier that only a hybrid's own relaxation would trap is missed.", "search": "At the core the learned potential PET-MAD made 79 relaxations, from unlike sites and from random leaps. At each charge of the main search another learned potential relaxed 59 starts. DFT relaxed 15 structures: the lowest of those and some sites picked for their strain or bonding, and at other charges its own lowest and some with a bond opened. The perfect crystal was searched likewise, with 3 in DFT.", "known_errors": "This kind of calculation missed its small check against measurements. In Si, r²SCAN binds neutral O 44% and neutral B 90% more strongly than measured, and neutral Au 53% more weakly, though measurements average over sites. A weaker check of sites, mostly against images of nitride alloys, passed with 9 of 10: in eight cases in GaN, AlN and diamond (four from one experiment) r²SCAN puts the solute on the observed side of the core, as its size alone would, and in GaN it picks the dislocation that gathers more Al, but not the one that gathers more Mg. Binding energies in other hosts, and the charge levels, are unchecked. In 15 repeats, a cell with 1.8 times the atoms changed r²SCAN's binding by 0.025 eV (3%) on average, and by up to 0.08 eV (20%) for a charged dopant in GaAs. In 5, a longer line changed it by 0.016 eV (1%) on average. In 29 random cases, two searches from different seeds, one twice as wide and neither with exchanges of atoms, gave main values within 0.05 eV in 25. For a vacancy and an interstitial in SiC they differed by 0.6 and 0.7 eV (19 and 66%). In 6 cases the energy at some charge differed by over 0.1 eV, so the other charges and the levels are less sure. On 67 bindings in 14 semiconductors, r²SCAN in VASP differed by 0.024 eV (2%) on average, and at most by 0.18 eV (43%), for Cu in InP. That leaves out five in which VASP ended in another spin state, and those in which it gave no value. In 58 tests of r²SCAN, PBEsol and RPBE on small cells, these settings gave forces within 0.5% of those at 600 eV with the default cores.", "charge": {"at_the_core": -1, "in_the_perfect_crystal": -1}, "binding_energy_eV": {"r²SCAN": 0.34, "HSE06": 0.35, "dielectric-dependent r²SCAN hybrid": 0.35}, "agreement": "All find attraction. They span 0.01 eV, or 3% of their mean size.", "by_charge": {"+1": {"r²SCAN at the core": "leaves holes in a band", "r²SCAN in the perfect crystal": "leaves holes in a band"}, "0": {"r²SCAN at the core": "4 Si at 2.44–2.47 Å, 1.0 μB, but not stable while the clean core is neutral, so the core itself may hold these carriers", "r²SCAN in the perfect crystal": "leaves holes in a band"}, "−1": {"r²SCAN at the core": "4 Si at 2.40–2.49 Å, 0.0 μB", "r²SCAN in the perfect crystal": "4 Si at 2.41–2.42 Å, 0.0 μB", "binding_eV": {"r²SCAN": 0.34, "HSE06": 0.35}}}, "charge_levels": {"about": "Transitions between the charges that count, in eV above the perfect crystal's valence edge, so with no shallow, hydrogen-like ones. HSE06 has only the charges that r²SCAN makes stable in or near its gap, at the core or in the crystal. The core's are given only within the window in which the clean core stays neutral, as judged by the clean array's bands and by opening a bond to trap two carriers.", "r²SCAN": {"crystal's_gap": 0.77, "in_the_perfect_crystal": "none found", "window": [0.14, 0.73], "at_the_core": "none found", "binding_eV_with_the_Fermi_level_at_the_window's_ends": [0.34, 0.34]}, "HSE06": {"crystal's_gap": 1.15, "in_the_perfect_crystal": "none found", "window": [0.16, 1.11], "at_the_core": "none found", "binding_eV_with_the_Fermi_level_at_the_window's_ends": [0.38, 0.35]}}, "by_place": {"about": "r²SCAN's binding at each unlike place that it relaxed, with the charge −1 there and in the perfect crystal.", "columns": ["x from the core's middle (Å)", "y", "the clean site's volume (% over the crystal's)", "nearest atoms", "binding (eV)"], "rows": [[-0.5, -3.2, 5.3, "4 Si at 2.40–2.49 Å", 0.34], [-0.5, -3.2, 3.7, "4 Si at 2.39–2.50 Å", 0.33], [1.9, -0.2, 8.2, "4 Si at 2.43–2.46 Å", 0.27], [-1.8, -0.2, 8.3, "4 Si at 2.43–2.45 Å", 0.25], [0.1, 0.8, 1.1, "4 Si at 2.38–2.54 Å", 0.11], [-9.5, -8.8, 0.1, "4 Si at 2.41–2.42 Å", 0.01, "between the dislocations"], [-1.1, 3.9, -5.0, "4 Si at 2.37–2.41 Å", -0.23]]}, "structures_in_r²SCAN": {"about": "Of the main states. Atoms are given in Å from the guest, with z along the line, and at the core y normal to {111}. The crystal's nearest neighbours are 2.36 Å apart. A Löwdin charge depends on its basis, and suits only a comparison of the two places.", "clean_core": {"period_ang": 7.7, "in_7.70_ang_of_line": {"rings_of_3_4_5_or_7_atoms": {"5": 3}, "atoms_without_their_four_usual_neighbours": {}}, "shortest_and_longest_bonds_ang": {"Si–Si": [2.31, 2.46]}, "least_and_greatest_bond_angle_deg": [90, 126]}, "at_the_core": {"ang_from_the_core's_middle": 3.3, "side": "away from the extra half-plane (stretched)", "clean_site's_Voronoi_volume_percent_over_the_crystal's": 5.3, "clean_site's_neighbours": {"Si": 4}, "electron's_potential_energy_at_the_clean_site_over_the_far_atoms'_eV": -0.22, "nearest_atoms": "4 Si at 2.40–2.49 Å", "ang_off_its_site": 0.03, "host_atoms_that_moved_over_0.3_bonds": 0, "Lowdin_charge_e": 0.05, "moment_added_to_the_cell_muB": 0.0, "charge_correction_eV": 0.06, "atoms": ["Al 0.00 0.00 0.00", "Si -1.24 0.73 1.92", "Si -0.01 -2.45 0.09", "Si 2.32 0.73 0.45", "Si -1.23 0.77 -2.03", "Si 3.41 -0.09 -1.49", "Si -1.52 3.04 1.54", "Si -0.02 -0.02 -3.84", "Si -0.01 -0.02 3.87", "Si 1.10 -3.26 -1.79", "Si -3.44 -0.09 1.81", "Si -2.24 -3.25 -0.02", "Si 1.11 -3.25 2.04", "Si -3.44 -0.08 -2.08", "Si 2.51 3.05 0.89", "Si 3.44 -0.11 2.33", "Si -1.39 3.08 -2.46", "Si 2.28 0.68 -3.44"]}, "in_the_perfect_crystal": {"nearest_atoms": "4 Si at 2.41–2.42 Å", "ang_off_its_site": 0.0, "host_atoms_that_moved_over_0.3_bonds": 0, "Lowdin_charge_e": 0.04, "moment_added_to_the_cell_muB": 0.0, "charge_correction_eV": 0.06, "atoms": ["Al 0.00 0.00 0.00", "Si 1.14 -0.81 1.97", "Si 1.14 -0.81 -1.97", "Si -2.28 -0.81 0.00", "Si 0.00 2.42 0.00", "Si 0.01 -0.01 3.86", "Si 0.01 -0.01 -3.86", "Si -2.25 -3.15 0.00", "Si -3.36 -0.01 1.92", "Si 2.22 3.17 0.00", "Si -1.11 3.17 1.92", "Si 1.12 -3.15 1.94", "Si 3.34 -0.01 1.94", "Si 1.12 -3.15 -1.95", "Si -3.36 -0.01 -1.92", "Si 3.34 -0.01 -1.95", "Si -1.11 3.17 -1.92"]}}, "run_times": ["r²SCAN relaxation of the host alone in the dipole's cell, with a search for lower electronic states, in our DFT code (576 atoms): 293 s on 32 vCPUs (AMD EPYC).", "a search of a defect's sites and shapes, with the learned potential PET-MAD, 2 runs (576 atoms): 217 to 265 s each on 16 vCPUs (AMD EPYC).", "r²SCAN relaxation of the defect in the dipole's cell, with a search for lower electronic states, in our DFT code, 15 runs (576 atoms): 393 to 1,061 s each on 32 vCPUs (AMD EPYC, Intel Xeon).", "relaxations with a learned potential, and not DFT, 6 runs (576 atoms): 3 to 12 s each on one shared H100.", "HSE06 single point of the defect in the dipole's cell, with a search for lower electronic states, in our DFT code, 2 runs (576 atoms): 41 to 51 s each on one H200.", "HSE06 single point of the host alone in the dipole's cell, with a search for lower electronic states, in our DFT code (576 atoms): 46 s on one H100.", "r²SCAN relaxation of carriers that the clean core traps, in the dipole's cell, with a search for lower electronic states, in our DFT code, 2 runs (576 atoms): 335 to 360 s each on 32 vCPUs (AMD EPYC).", "dielectric-dependent r²SCAN hybrid single point of the defect in the dipole's cell, with a search for lower electronic states, in our DFT code (576 atoms): 55 s on one H200.", "dielectric-dependent r²SCAN hybrid single point of the host alone in the dipole's cell, with a search for lower electronic states, in our DFT code (576 atoms): 57 s on one H200.", "r²SCAN relaxation of the host alone in the perfect supercell, with a search for lower electronic states, in our DFT code (576 atoms): 321 s on 32 vCPUs (AMD EPYC).", "r²SCAN relaxation of the defect in the perfect supercell, with a search for lower electronic states, in our DFT code, 3 runs (576 atoms): 478 to 1,594 s each on 32 vCPUs (AMD EPYC).", "HSE06 single point of the defect in the perfect supercell, with a search for lower electronic states, in our DFT code (576 atoms): 44 s on one H200.", "HSE06 single point of the host alone in the perfect supercell, with a search for lower electronic states, in our DFT code (576 atoms): 47 s on one H100.", "dielectric-dependent r²SCAN hybrid single point of the defect in the perfect supercell, with a search for lower electronic states, in our DFT code (576 atoms): 55 s on one H200.", "dielectric-dependent r²SCAN hybrid single point of the host alone in the perfect supercell, with a search for lower electronic states, in our DFT code (576 atoms): 56 s on one H200."]}